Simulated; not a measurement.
{"material": "Si₀.₅₃₁₂₅Ge₀.₄₆₈₇₅/Si₀.₉₃₇₅Sn₀.₀₆₂₅ on Si(001)", "family": "junctions of silicon, germanium and tin", "design": {"substrate": "Si", "face": "001", "first": "Si0.53125Ge0.46875", "second": "Si0.9375Sn0.0625"}, "junction": "Si₀.₅₃₁₂₅Ge₀.₄₆₈₇₅/Si₀.₉₃₇₅Sn₀.₀₆₂₅ on Si(001)", "substrate": "Si", "face": "001", "method": "VASP. Each layer is strained to the substrate's lattice and relaxed in r²SCAN+rVV10. Its band edges are HSE06's, plus the shift that spin–orbit coupling gives the valence edge in r²SCAN. A superlattice of the two, relaxed in r²SCAN, lines them up. An alloy's conduction edge is the centre of its lowest unfolded valley. Its valence edge comes from the centre of its cell's three top levels, split again by the standard three-band formula, with its parents' calculated splitting under this strain and the cell's own strength of spin–orbit coupling.", "check_against_measurements": {"summary": "Against 19 measured junctions on (001), the barrier for holes missed by 0.10 eV on average, which passed narrowly. Most were measured by only one laboratory each, 17 have pure silicon as one side, and only three differ in tin, by up to 10%. The four barriers for electrons all join silicon to alloys with at most 35% germanium, so those in germanium-rich or tin alloys are unchecked, as are junctions of germanium with its tin alloys, the (110) face and the gaps.", "properties": {"barrier for holes": {"bar": "met", "least_change_taken_as_resolved": "0.2 eV"}, "barrier for electrons": {"bar": "missed, with only four measured junctions against the six needed, though those were 0.05 eV off on average", "least_change_taken_as_resolved": "0.2 eV"}}}, "limits": "The atoms are at rest and the interfaces abrupt. Each layer is taken as coherent and uniform, whether or not it could be grown so. This method's gaps are mostly too small, by up to about 0.3 eV in cubic III–V compounds, 0.5 in cubic II–VI ones and 0.9 in ZnO, so it can close a narrow gap that is really open. Against the centre of the top levels in cells of 256 atoms, in r²SCAN without spin–orbit coupling, an alloy's valence edge was mostly within 0.04 eV, but up to 0.12 too low in alloys of very unlike anions, whose highest, partly localised level lay up to 0.18 above it. The small cell also mixes the valleys, so the conduction edge can lie 0.3 eV above the cell's lowest level, and is then uncertain by about 0.1.", "definition": "A barrier is the step in energy that a carrier meets in passing from the first layer into the second, as the mean of the superlattice's two interfaces. For electrons it is the second layer's conduction edge less the first's, and for holes the first layer's valence edge less the second's.", "barriers_eV": {"HSE06": {"electrons": -0.187, "holes": 0.22}, "HSE06 with spin–orbit coupling": {"electrons": -0.187, "holes": 0.233}}, "alignment_as_calculated": "of type II, with electrons in the second layer and holes in the first, whose edges lie 0.61 eV apart, though its smaller barrier is near enough to zero for the method's error to change the type", "first_layer": {"material": "Si0.53125Ge0.46875", "cell": "one special quasirandom structure of 32 atoms", "unstrained_a_by_Vegards_law_A": 5.534, "mean_strain_in_plane_percent": -1.84, "strain_along_growth_axis_percent": 1.13, "mean_tensile_stress_in_plane_GPa": -3.0, "mean_bond_lengths_A": {"Ge–Ge": 2.418, "Si–Ge": 2.378, "Si–Si": 2.341}, "band_gap_eV": {"HSE06": 0.856, "HSE06 with spin–orbit coupling": 0.799}, "HSE06_valleys_above_conduction_edge_eV": {"Δ": [0.0, 0.0, 0.25], "X": [0.15, 0.15, 0.34], "L": [0.63, 0.66, 0.66, 0.65], "Γ": [1.91]}, "splitting_of_top_two_valence_bands_from_its_parents_under_this_strain_eV": 0.087, "small_cells_own_highest_level_above_the_valence_edge_eV": 0.004, "structure_before_relaxing": {"cell_A": [[7.682, 0.0, 0.0], [0.0, 7.682, 0.0], [0.0, 0.0, 11.263]], "symbols": ["Ge", "Si", "Si", "Ge", "Ge", "Si", "Ge", "Si", "Ge", "Si", "Si", "Si", "Si", "Si", "Ge", "Ge", "Si", "Ge", "Si", "Si", "Si", "Ge", "Ge", "Ge", "Si", "Ge", "Si", "Ge", "Si", "Ge", "Ge", "Si"], "positions_A": [[0.0, 0.0, 0.704], [1.92, 0.0, 2.112], [1.92, 1.92, 3.52], [0.0, 1.92, 4.928], [0.0, 0.0, 6.336], [1.92, 0.0, 7.743], [1.92, 1.92, 9.151], [0.0, 1.92, 10.559], [0.0, 3.841, 0.704], [1.92, 3.841, 2.112], [1.92, 5.762, 3.52], [0.0, 5.762, 4.928], [0.0, 3.841, 6.336], [1.92, 3.841, 7.743], [1.92, 5.762, 9.151], [0.0, 5.762, 10.559], [3.841, 0.0, 0.704], [5.762, 0.0, 2.112], [5.762, 1.92, 3.52], [3.841, 1.92, 4.928], [3.841, 0.0, 6.336], [5.762, 0.0, 7.743], [5.762, 1.92, 9.151], [3.841, 1.92, 10.559], [3.841, 3.841, 0.704], [5.762, 3.841, 2.112], [5.762, 5.762, 3.52], [3.841, 5.762, 4.928], [3.841, 3.841, 6.336], [5.762, 3.841, 7.743], [5.762, 5.762, 9.151], [3.841, 5.762, 10.559]]}, "structure_after_relaxing": {"cell_A": [[7.682, 0.0, 0.0], [0.0, 7.682, 0.0], [0.0, 0.0, 11.193]], "symbols": ["Ge", "Si", "Si", "Ge", "Ge", "Si", "Ge", "Si", "Ge", "Si", "Si", "Si", "Si", "Si", "Ge", "Ge", "Si", "Ge", "Si", "Si", "Si", "Ge", "Ge", "Ge", "Si", "Ge", "Si", "Ge", "Si", "Ge", "Ge", "Si"], "positions_A": [[0.03, 0.03, 0.72], [1.945, -0.001, 2.129], [1.959, 1.923, 3.477], [0.014, 1.946, 4.864], [0.03, -0.029, 6.275], [1.949, 0.001, 7.67], [1.904, 1.925, 9.06], [0.017, 1.921, 10.491], [0.03, 3.811, 0.72], [1.949, 3.841, 2.124], [1.906, 5.757, 3.478], [0.016, 5.737, 4.865], [0.03, 3.868, 6.274], [1.926, 3.841, 7.649], [1.963, 5.758, 9.059], [0.015, 5.761, 10.49], [3.811, -0.028, 0.722], [5.735, -0.001, 2.13], [5.723, 1.924, 3.528], [3.826, 1.921, 4.897], [3.812, 0.028, 6.275], [5.731, 0.001, 7.671], [5.779, 1.926, 9.118], [3.824, 1.924, 10.543], [3.811, 3.869, 0.721], [5.731, 3.841, 2.124], [5.779, 5.757, 3.529], [3.828, 5.761, 4.898], [3.813, 3.814, 6.275], [5.758, 3.841, 7.647], [5.717, 5.757, 9.118], [3.822, 5.758, 10.54]]}}, "second_layer": {"material": "Si0.9375Sn0.0625", "cell": "one special quasirandom structure of 32 atoms", "unstrained_a_by_Vegards_law_A": 5.5, "mean_strain_in_plane_percent": -1.24, "strain_along_growth_axis_percent": 0.89, "mean_tensile_stress_in_plane_GPa": -2.2, "mean_bond_lengths_A": {"Si–Si": 2.35, "Si–Sn": 2.513}, "band_gap_eV": {"HSE06": 0.889, "HSE06 with spin–orbit coupling": 0.846}, "HSE06_valleys_above_conduction_edge_eV": {"Δ": [0.0, 0.0, 0.15], "X": [0.14, 0.12, 0.23], "L": [1.04, 1.06, 1.06, 1.04], "Γ": [2.07]}, "splitting_of_top_two_valence_bands_from_its_parents_under_this_strain_eV": 0.062, "small_cells_own_highest_level_above_the_valence_edge_eV": 0.03, "structure_before_relaxing": {"cell_A": [[7.682, 0.0, 0.0], [0.0, 7.682, 0.0], [0.0, 0.0, 11.129]], "symbols": ["Si", "Si", "Si", "Si", "Si", "Si", "Si", "Si", "Si", "Si", "Si", "Si", "Si", "Si", "Si", "Si", "Si", "Si", "Si", "Si", "Si", "Sn", "Si", "Si", "Si", "Si", "Si", "Si", "Si", "Si", "Si", "Sn"], "positions_A": [[0.0, 0.0, 0.696], [1.92, 0.0, 2.087], [1.92, 1.92, 3.478], [0.0, 1.92, 4.869], [0.0, 0.0, 6.26], [1.92, 0.0, 7.651], [1.92, 1.92, 9.043], [0.0, 1.92, 10.434], [0.0, 3.841, 0.696], [1.92, 3.841, 2.087], [1.92, 5.762, 3.478], [0.0, 5.762, 4.869], [0.0, 3.841, 6.26], [1.92, 3.841, 7.651], [1.92, 5.762, 9.043], [0.0, 5.762, 10.434], [3.841, 0.0, 0.696], [5.762, 0.0, 2.087], [5.762, 1.92, 3.478], [3.841, 1.92, 4.869], [3.841, 0.0, 6.26], [5.762, 0.0, 7.651], [5.762, 1.92, 9.043], [3.841, 1.92, 10.434], [3.841, 3.841, 0.696], [5.762, 3.841, 2.087], [5.762, 5.762, 3.478], [3.841, 5.762, 4.869], [3.841, 3.841, 6.26], [5.762, 3.841, 7.651], [5.762, 5.762, 9.043], [3.841, 5.762, 10.434]]}, "structure_after_relaxing": {"cell_A": [[7.682, 0.0, 0.0], [0.0, 7.682, 0.0], [0.0, 0.0, 11.097]], "symbols": ["Si", "Si", "Si", "Si", "Si", "Si", "Si", "Si", "Si", "Si", "Si", "Si", "Si", "Si", "Si", "Si", "Si", "Si", "Si", "Si", "Si", "Sn", "Si", "Si", "Si", "Si", "Si", "Si", "Si", "Si", "Si", "Sn"], "positions_A": [[0.002, 0.002, 0.692], [1.902, 0.019, 2.108], [1.901, 1.94, 3.468], [0.016, 1.938, 4.826], [0.109, 0.015, 6.114], [1.897, 0.024, 7.591], [1.916, 1.925, 9.017], [0.019, 1.939, 10.433], [0.024, 3.839, 0.718], [1.903, 3.825, 2.11], [1.92, 5.743, 3.444], [0.017, 5.739, 4.826], [0.002, 3.817, 6.218], [1.902, 3.822, 7.6], [1.808, 5.765, 8.906], [0.031, 5.742, 10.426], [3.842, 0.115, 0.794], [5.782, 0.019, 2.108], [5.78, 1.921, 3.492], [3.822, 1.939, 4.828], [3.726, -0.001, 6.142], [5.775, 0.021, 7.607], [5.758, 2.033, 9.127], [3.817, 1.944, 10.442], [3.826, 3.732, 0.822], [5.784, 3.824, 2.11], [5.761, 5.762, 3.468], [3.822, 5.741, 4.828], [3.839, 3.839, 6.244], [5.781, 3.81, 7.608], [5.885, 5.638, 9.017], [3.82, 5.748, 10.427]]}}, "superlattice_before_relaxing": {"cell_A": [[7.682, 0.0, 0.0], [0.0, 7.682, 0.0], [0.0, 0.0, 33.435]], "symbols": ["Ge", "Si", "Si", "Ge", "Ge", "Si", "Ge", "Si", "Ge", "Si", "Si", "Si", "Si", "Si", "Ge", "Ge", "Si", "Ge", "Si", "Si", "Si", "Ge", "Ge", "Ge", "Si", "Ge", "Si", "Ge", "Si", "Ge", "Ge", "Si", "Ge", "Si", "Si", "Ge", "Ge", "Si", "Si", "Si", "Si", "Ge", "Si", "Si", "Si", "Ge", "Si", "Ge", "Si", "Si", "Si", "Si", "Si", "Si", "Si", "Si", "Si", "Si", "Si", "Si", "Si", "Si", "Si", "Si", "Si", "Si", "Si", "Si", "Si", "Sn", "Si", "Si", "Si", "Si", "Si", "Si", "Si", "Si", "Si", "Sn", "Si", "Si", "Si", "Si", "Si", "Si", "Si", "Si", "Si", "Si", "Si", "Si", "Si", "Si", "Si", "Si"], "positions_A": [[0.03, 0.03, 0.72], [1.945, 7.681, 2.129], [1.959, 1.923, 3.477], [0.014, 1.946, 4.864], [0.03, 7.653, 6.275], [1.949, 0.001, 7.67], [1.904, 1.925, 9.06], [0.017, 1.921, 10.491], [0.03, 3.811, 0.72], [1.949, 3.841, 2.124], [1.906, 5.757, 3.478], [0.016, 5.737, 4.865], [0.03, 3.868, 6.274], [1.926, 3.841, 7.649], [1.963, 5.758, 9.059], [0.015, 5.761, 10.49], [3.811, 7.654, 0.722], [5.735, 7.681, 2.13], [5.723, 1.924, 3.528], [3.826, 1.921, 4.897], [3.812, 0.028, 6.275], [5.731, 0.001, 7.671], [5.779, 1.926, 9.118], [3.824, 1.924, 10.543], [3.811, 3.869, 0.721], [5.731, 3.841, 2.124], [5.779, 5.757, 3.529], [3.828, 5.761, 4.898], [3.813, 3.814, 6.275], [5.758, 3.841, 7.647], [5.717, 5.757, 9.118], [3.822, 5.758, 10.54], [0.03, 0.03, 11.913], [1.945, 7.681, 13.322], [1.959, 1.923, 14.67], [0.014, 1.946, 16.057], [0.03, 3.811, 11.913], [1.949, 3.841, 13.317], [1.906, 5.757, 14.67], [0.016, 5.737, 16.058], [3.811, 7.654, 11.915], [5.735, 7.681, 13.323], [5.723, 1.924, 14.721], [3.826, 1.921, 16.09], [3.811, 3.869, 11.914], [5.731, 3.841, 13.317], [5.779, 5.757, 14.722], [3.828, 5.761, 16.091], [0.002, 0.002, 17.481], [1.902, 0.019, 18.897], [1.901, 1.94, 20.257], [0.016, 1.938, 21.615], [0.109, 0.015, 22.903], [1.897, 0.024, 24.381], [1.916, 1.925, 25.806], [0.019, 1.939, 27.222], [0.024, 3.839, 17.507], [1.903, 3.825, 18.899], [1.92, 5.743, 20.233], [0.017, 5.739, 21.616], [0.002, 3.817, 23.007], [1.902, 3.822, 24.39], [1.808, 5.765, 25.695], [0.031, 5.742, 27.215], [3.842, 0.115, 17.584], [5.782, 0.019, 18.897], [5.78, 1.921, 20.282], [3.822, 1.939, 21.617], [3.726, 7.681, 22.931], [5.775, 0.021, 24.396], [5.758, 2.033, 25.917], [3.817, 1.944, 27.231], [3.826, 3.732, 17.612], [5.784, 3.824, 18.899], [5.761, 5.762, 20.257], [3.822, 5.741, 21.617], [3.839, 3.839, 23.034], [5.781, 3.81, 24.397], [5.885, 5.638, 25.806], [3.82, 5.748, 27.216], [0.002, 0.002, 28.578], [1.902, 0.019, 29.995], [1.901, 1.94, 31.355], [0.016, 1.938, 32.713], [0.024, 3.839, 28.605], [1.903, 3.825, 29.997], [1.92, 5.743, 31.33], [0.017, 5.739, 32.713], [3.842, 0.115, 28.681], [5.782, 0.019, 29.994], [5.78, 1.921, 31.379], [3.822, 1.939, 32.715], [3.826, 3.732, 28.709], [5.784, 3.824, 29.996], [5.761, 5.762, 31.355], [3.822, 5.741, 32.715]]}, "superlattice_after_relaxing": {"cell_A": [[7.682, 0.0, 0.0], [0.0, 7.682, 0.0], [0.0, 0.0, 33.435]], "symbols": ["Ge", "Si", "Si", "Ge", "Ge", "Si", "Ge", "Si", "Ge", "Si", "Si", "Si", "Si", "Si", "Ge", "Ge", "Si", "Ge", "Si", "Si", "Si", "Ge", "Ge", "Ge", "Si", "Ge", "Si", "Ge", "Si", "Ge", "Ge", "Si", "Ge", "Si", "Si", "Ge", "Ge", "Si", "Si", "Si", "Si", "Ge", "Si", "Si", "Si", "Ge", "Si", "Ge", "Si", "Si", "Si", "Si", "Si", "Si", "Si", "Si", "Si", "Si", "Si", "Si", "Si", "Si", "Si", "Si", "Si", "Si", "Si", "Si", "Si", "Sn", "Si", "Si", "Si", "Si", "Si", "Si", "Si", "Si", "Si", "Sn", "Si", "Si", "Si", "Si", "Si", "Si", "Si", "Si", "Si", "Si", "Si", "Si", "Si", "Si", "Si", "Si"], "positions_A": [[0.018, -0.009, 0.704], [1.951, 7.676, 2.097], [1.957, 1.926, 3.444], [0.017, 1.948, 4.847], [0.031, 7.651, 6.263], [1.949, 0.002, 7.67], [1.904, 1.926, 9.066], [0.021, 1.922, 10.508], [0.021, 3.851, 0.691], [1.957, 3.847, 2.083], [1.918, 5.756, 3.455], [0.019, 5.734, 4.843], [0.032, 3.87, 6.263], [1.925, 3.841, 7.647], [1.964, 5.757, 9.065], [0.019, 5.761, 10.507], [3.824, 7.675, 0.684], [5.729, 7.676, 2.122], [5.726, 1.927, 3.509], [3.823, 1.923, 4.876], [3.811, 0.033, 6.268], [5.731, 0.002, 7.672], [5.78, 1.928, 9.13], [3.822, 1.928, 10.562], [3.819, 3.848, 0.661], [5.722, 3.847, 2.102], [5.768, 5.754, 3.52], [3.825, 5.761, 4.897], [3.812, 3.81, 6.269], [5.759, 3.841, 7.646], [5.717, 5.756, 9.128], [3.819, 5.754, 10.56], [0.037, 0.032, 11.934], [1.948, 7.682, 13.357], [1.959, 1.917, 14.724], [0.002, 1.914, 16.111], [0.036, 3.81, 11.94], [1.945, 3.84, 13.366], [1.899, 5.764, 14.72], [0.004, 5.768, 16.119], [3.808, 7.653, 11.936], [5.736, 7.682, 13.338], [5.725, 1.914, 14.749], [3.84, 1.914, 16.136], [3.808, 3.87, 11.951], [5.737, 3.841, 13.351], [5.786, 5.768, 14.746], [3.841, 5.766, 16.117], [0.003, -0.024, 17.52], [1.923, -0.006, 18.887], [1.926, 1.952, 20.201], [0.02, 1.943, 21.558], [0.11, 0.026, 22.876], [1.891, 0.028, 24.371], [1.914, 1.926, 25.804], [0.022, 1.944, 27.228], [-0.008, 3.864, 17.496], [1.923, 3.846, 18.828], [1.924, 5.728, 20.225], [0.019, 5.734, 21.606], [0.002, 3.807, 22.987], [1.897, 3.818, 24.382], [1.804, 5.764, 25.688], [0.034, 5.737, 27.22], [3.838, 0.013, 17.521], [5.759, -0.006, 18.885], [5.755, 1.922, 20.242], [3.818, 1.943, 21.604], [3.722, 7.684, 22.923], [5.779, 0.025, 24.388], [5.76, 2.037, 25.92], [3.814, 1.95, 27.233], [3.85, 3.826, 17.498], [5.759, 3.846, 18.877], [5.755, 5.758, 20.264], [3.818, 5.736, 21.62], [3.839, 3.835, 23.032], [5.785, 3.806, 24.39], [5.888, 5.635, 25.804], [3.817, 5.744, 27.218], [0.002, 0.004, 28.577], [1.903, 0.024, 29.99], [1.898, 1.906, 31.403], [-0.0, 1.914, 32.757], [0.035, 3.838, 28.627], [1.902, 3.819, 30.053], [1.924, 5.778, 31.356], [0.001, 5.769, 32.707], [3.843, 0.119, 28.678], [5.782, 0.024, 29.993], [5.783, 1.919, 31.393], [3.839, 1.912, 32.749], [3.813, 3.731, 28.729], [5.783, 3.821, 30.003], [5.757, 5.766, 31.347], [3.839, 5.771, 32.732]]}, "run_times": ["r²SCAN+rVV10 relaxation of a strained layer in VASP, 2 runs (32 atoms): 824 to 1,197 s each on 16 vCPUs (AMD EPYC, Intel Xeon).", "r²SCAN and HSE06 levels of a strained layer in VASP, 2 runs (32 atoms): 352 to 1,871 s each on 16 vCPUs (AMD EPYC, Intel Xeon).", "r²SCAN levels of a strained layer, without and with spin–orbit coupling, in VASP, 2 runs (32 atoms): 290 to 416 s each on 16 vCPUs (AMD EPYC, Intel Xeon).", "r²SCAN relaxation of the superlattice in VASP (96 atoms): 662 s on 60 vCPUs (AMD EPYC)."]}